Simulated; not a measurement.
{"formula": "Zr3NiN", "space_group": "Cmcm", "property": "phonon-limited electrical resistivity", "method": {"name": "Harmonic phonons and their coupling to the electrons by linear response in r²SCAN, without spin–orbit coupling, and then the Boltzmann equation, whose result our own script scales to the converged plasma energy", "program": "dft", "known_error": "In our tests it gave 0.35 to 1.6 times the measured resistivities of 37 compounds, and typically 0.85 times."}, "notes": ["The mesh of phonons stands for a supercell 11 Å wide. The electrons' smearing of 0.4 eV, with which the phonons were calculated, can hide a weak charge-density wave. For the sums over the Fermi surface, the phonons and their coupling were interpolated onto a much denser mesh.", "The resistivity that is given without an axis is the inverse of the conductivity's mean over directions, the mean free path is a mean too, and the plasma energy a root mean square.", "The mean free path isn't scaled to the converged plasma energy, and its convergence with the mesh for the Fermi surface wasn't checked. With an eighth of the points on the mesh for the Fermi surface, the resistivity comes out within 1%, and the wire's differs by under 1%. The full mesh's density of states is within 3% of the converged one. The phonons' own mesh wasn't refined. At q = (0, 0, 0.5), q = (0, 1, 0), q = (0.5, 0.5, 0) and q = (0.5, 0.5, 0.5) in the reciprocal axes of the cell that is given, where a distortion would double the primitive cell, the phonons are merely interpolated, so an instability there could be missed.", "In our tests on 20 superconductors, λ in r²SCAN was typically 1.5 times the value inferred from experiment."], "values": {"resistivity_300K_microohm_cm": 33, "resistivity_by_axis_300K_microohm_cm": {"a": 28, "b": 34, "c": 42}, "resistivity_rise_300K_percent_per_K": 0.38, "resistivity_77K_microohm_cm": 4.5, "resistivity_of_8nm_wire_along_best_of_three_axes_300K_microohm_cm": 41, "current_weighted_mean_free_path_300K_nm": 5.8, "drude_lifetime_300K_fs": 13, "electronic_thermal_conductivity_by_wiedemann_franz_300K_W_per_m_K": 22, "plasma_energy_eV": 3.3, "plasma_energy_by_axis_eV": {"a": 3.7, "b": 3.4, "c": 2.8}, "root_mean_square_fermi_speed_1e6_m_per_s": 0.38, "states_of_both_spins_at_fermi_level_per_eV_per_atom": 0.45, "electron_phonon_coupling_lambda": 0.32, "transport_electron_phonon_coupling": 0.34, "phonon_energy_below_which_half_of_the_transport_coupling_lies_meV": 20, "phonon_energy_below_which_half_of_the_resistivity_at_77K_lies_meV": 18}, "structure": {"cell": {"a": 3.309, "b": 11.093, "c": 8.8}, "sites": [["Zr", "4c", 0, 0.0648, 0.25], ["Zr", "8f", 0, 0.3684, 0.0616], ["Ni", "4c", 0, 0.7511, 0.25], ["N", "4a", 0, 0, 0]], "relaxed_in": "r²SCAN", "starting_structure": "a calculated one from the Alexandria database"}, "ground_state": {"method": "r²SCAN", "program": "dft", "energy_above_hull_meV_per_atom": 0, "magnetic_order": "none"}, "notes_on_the_results": {"notes": ["In μΩ cm, the resistivity is 1207 times the transport coupling, λ_tr, over the square of the plasma energy in eV, times 0.93 for how fully 300 K excites the phonons, and times 0.97 for the rest: the current favours the states that scatter least, and the bands change within kT of the Fermi level. The rise with temperature and the value at 77 K are by Ziman's formula, which at 77 K lay 10 to 80% above the full Boltzmann equation in our tests.", "The wire is a square one along a, the best of three directions at right angles, whose walls scatter every electron diffusely. Wires in other directions may differ: in our two tests on cubic metals, they gave up to 7% more in NiAl, and about twice as much in ReO₃."]}, "run_times": {"this_property": ["r²SCAN single point, 2 runs (10 atoms): 10 s (81 k-points) and 42 s (600 k-points) on 4 vCPUs (Intel Xeon).", "r²SCAN relaxation (10 atoms, 288 k-points, 3 steps): 12 s on 16 vCPUs (Intel Xeon).", "r²SCAN DFPT electron–phonon coupling with its ground state, Boltzmann resistivity and Eliashberg equations (10 atoms, 270 k-points, 10-point q-mesh, 5,120-point fine k- and q-mesh): 69 min on 60 vCPUs (Intel Xeon).", "Together these used 69 vCPU-hours."]}}